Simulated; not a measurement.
{"title": "SiH₂I₂(g) → SiH₂I* + I*, at the two atoms of one dimer (bare Si and bare Si) on otherwise Cl-covered Si(001)-2×1", "sort": "dissociative adsorption", "process": "epitaxy on Si from the vapour, or its doping, pretreatment or contamination", "equation": "SiH₂I₂(g) → SiH₂I* + I*", "surface": "Cl-covered Si(001)-2×1: rows of dimers, eight to a cell. Each dangling bond bears Cl, except at the reacting site. The site is the two atoms of one dimer (Si and Si), which are bare. What it costs to uncover a site isn't counted. In the equation, * marks a group on the surface.", "molecules": ["diiodosilane"], "series": [{"series": "dissociative adsorption, as the reaction changes (crystal: Si; face: (001)-2×1; cover of the other sites: Cl; at the two atoms of one dimer (bare Si and bare Si))", "what_changes": "the reaction", "here": "SiH₂I₂(g) → SiH₂I* + I*"}, {"series": "dissociative adsorption, as the cover of the other sites changes (reaction: SiH₂I₂(g) → SiH₂I* + I*; crystal: Si; face: (001)-2×1; at the two atoms of one dimer (bare Si and bare Si))", "what_changes": "the cover of the other sites", "here": "Cl"}], "method": {"slab": "The slab has 7 atomic layers, and was built at the bulk's r²SCAN+rVV10 lattice constants. Its lowest two layers are held, as is the underside's ending of H. The top's reconstruction and cover were chosen, and weren't tested against others. For this record DFT relaxed all but the 64 held atoms of the slab's 158 (Si₁₁₂H₃₂Cl₁₄), in a periodic cell of 15.37 by 15.37 Å at 90° (2.36 nm²) that is 27.5 Å high.", "dft": "Plane-wave PAW DFT in our DFT code, with a cutoff of 510 eV (around which the plane waves fade out), the single k-point (0.25, 0.25), Gaussian smearing of 0.02 eV and a dipole correction. Each gas is one molecule in a box, at the same cutoff. Structures were converged on r²SCAN+rVV10's own forces, to 0.03 eV/Å unless a doubt says otherwise, by our optimiser, in which a learned potential only chooses the next point. Each energy is then a single point with a search for lower electronic states, magnetic ones included. The values in HSE06-D3(BJ), rev-vdW-DF2 and RPBE are such single points on r²SCAN+rVV10's structures, and not those methods' own minima or saddles. RPBE has no dispersion term, so can put a state that dispersion binds, as it does a large adsorbed molecule, far too high.", "search": "Paths were searched with the potential PET-MAD (PET-MAD-S 1.6, learned from r²SCAN without spin), with D3(BJ) added. From 2 choices of reacting atoms it relaxed 106 poses with the bonds half made, tried to climb from 12 of them to saddles, and drove the bonds from 10 other starts, and found 10 paths, repeats included. 3 of the lowest paths were then tried in DFT. The record gives one that runs downhill from the gas if there is one, and otherwise the lowest, preferring those without side reactions. Each saddle has a negative curvature in DFT, and was followed down on both sides. A lower path, or another reaction altogether, may exist. Any barrier between the gas and the path's start wasn't searched for in DFT.", "clusters": "A value “on a cluster” is the slab's in HSE06-D3(BJ), plus the named method's less HSE06-D3(BJ)'s on H14I2Si10, which is cut from each structure around the reacting atoms, with H on its 12 cut bonds. A gas is its own cluster. Those runs are our DFT code's, all-electron and scalar-relativistic, with the functionals in x2c-TZVPPall with added diffuse functions, and with no counterpoise correction. Whatever the cluster leaves out, such as most of a molecule's binding by dispersion, stays the hybrid's. As a test of the cut, the change from r²SCAN+rVV10 to HSE06-D3(BJ) in the reaction energy differs by 0.15 eV between cluster and slab, or 6% of that value.", "zero_point_terms": "They are harmonic, from the vibrations of 11 atoms at and around the reacting bonds, with all the others held. Each is for r²SCAN+rVV10's own states, and needn't suit a method whose value is between others.", "warnings": "The optimiser's points go through the program's interface for dynamics, which can warn of a trajectory's energy whenever the search jumps to an unrelated structure. A real change of electronic state at a given structure shows against its single point, and is then listed as a doubt."}, "known_errors": ["This sort of step missed our check against measurements. Against 3 measured activation energies of hydrides' and HCl's sticking on Si(001) and Ge(001), with zero-point terms added and the lowest of our mechanisms for each, r²SCAN+rVV10 was off by 0.33 eV on average (98% of their mean size), and too low in each. On the same structures the error was 0.26 eV (77%) in HSE06-D3(BJ), 0.21 eV (62%) in rev-vdW-DF2, 0.19 eV (57%) in RPBE. An apparent activation energy of sticking is only a rough measure of the saddle's energy from the gas.", "In 94 random steps of this kind, a second search with two to four times the tries found a path more than 0.1 eV lower, or one with no barrier, in 6, where barriers averaged 1.0 eV. Six slower ones hadn't ended, and neither search can find a mechanism that wasn't among its routes.", "On our structures, mostly of non-metals, VASP's single points repeated 133 of r²SCAN+rVV10's barriers to 0.008 eV on average (1% of their mean size), and 159 reaction energies to 0.012 eV (1%). A finer k-mesh moved such values by under 0.01 eV on average (under 1%), and by 0.17 eV at most.", "Energies are electronic ones, extrapolated to no smearing, with no zero-point, thermal or entropy terms and no spin–orbit coupling. They hold for this slab and coverage, and the slab's size wasn't varied for this case."], "reacting_bonds": {"site_and_mechanism": "SiH₂I goes to a surface Si atom and I to the other", "bonds_to_form": ["Si159–Si11", "I160–Si12"], "bonds_to_break": ["Si159–I160"]}, "outcome": "One saddle was found on the path.", "values": [{"quantity": "barrier", "definition": "The energy of the saddle less that of the path's start.", "eV": {"r²SCAN+rVV10": 0.06, "HSE06-D3(BJ)": 0.04, "rev-vdW-DF2": 0.08, "RPBE": 0.07, "ωB97M-V on a cluster": 0.14}, "agreement": "The slab's 3 methods with dispersion span 0.04 eV.", "zero_point_term_to_add_eV": {"r²SCAN+rVV10": -0.01}}, {"quantity": "saddle's energy from the gas", "definition": "The energy of the saddle less that of the reactants apart. It's negative where the saddle lies below the gas's level.", "eV": {"r²SCAN+rVV10": -0.88, "HSE06-D3(BJ)": -1.2, "rev-vdW-DF2": -0.86, "RPBE": -0.04, "ωB97M-V on a cluster": -0.97}, "agreement": "The slab's 3 methods with dispersion agree on the sign, and span 0.34 eV, or 39% of r²SCAN+rVV10's value. RPBE, without dispersion, has the same sign as r²SCAN+rVV10.", "zero_point_term_to_add_eV": {"r²SCAN+rVV10": 0.0}}, {"quantity": "reverse barrier", "definition": "The energy of the saddle less that of the path's end.", "eV": {"r²SCAN+rVV10": 1.62, "HSE06-D3(BJ)": 1.61, "rev-vdW-DF2": 1.44, "RPBE": 1.12, "ωB97M-V on a cluster": 1.7}, "agreement": "The slab's 3 methods with dispersion span 0.18 eV, or 11% of r²SCAN+rVV10's value.", "zero_point_term_to_add_eV": {"r²SCAN+rVV10": -0.04}}, {"quantity": "adsorption energy", "definition": "The energy of the path's start less that of the reactants apart. It's negative where the gas binds. In that state Si12–I160 formed already, though none of the step's bonds has parted. Only places near the reacting sites were searched.", "eV": {"r²SCAN+rVV10": -0.94, "HSE06-D3(BJ)": -1.24, "rev-vdW-DF2": -0.93, "RPBE": -0.1, "ωB97M-V on a cluster": -1.11}, "agreement": "The slab's 3 methods with dispersion agree on the sign, and span 0.31 eV, or 33% of r²SCAN+rVV10's value. RPBE, without dispersion, has the same sign as r²SCAN+rVV10.", "zero_point_term_to_add_eV": {"r²SCAN+rVV10": 0.01}}, {"quantity": "reaction energy", "definition": "The energy of the path's end less that of the reactants apart. It's negative where the step releases energy. The product is the minimum in which this path ends, and may not be the lowest.", "eV": {"r²SCAN+rVV10": -2.5, "HSE06-D3(BJ)": -2.81, "rev-vdW-DF2": -2.29, "RPBE": -1.16, "ωB97M-V on a cluster": -2.67}, "agreement": "The slab's 3 methods with dispersion agree on the sign, and span 0.52 eV, or 21% of r²SCAN+rVV10's value. RPBE, without dispersion, has the same sign as r²SCAN+rVV10.", "zero_point_term_to_add_eV": {"r²SCAN+rVV10": 0.04}}], "rate_constants": {"about": "log₁₀ of rates in s⁻¹ over one saddle at one site, by harmonic transition-state theory. Each takes its method's energies, and r²SCAN+rVV10's quantum vibrations of the atoms that the zero-point terms cover, with those under 50 cm⁻¹ raised to that. The spread is that of the methods with dispersion. It isn't the whole error, since tunnelling, other paths, anharmonic motion and the other atoms' entropy are left out. None is given where a barrier is too low for the theory, or from a molecule that the method binds by under 3kT. They haven't been checked against measurements, and aren't rates of growth or etching.", "tables": [{"of": "From the gas over the saddle. It's for a free site and an ideal gas at 1 Torr, and holds while adsorbed molecules mostly desorb again. None is given where they would mostly fill the site.", "rates": [{"celsius": 800, "log10_per_second": {"r²SCAN+rVV10": 4.0, "HSE06-D3(BJ)": null, "rev-vdW-DF2": 3.9, "RPBE": 0.1, "ωB97M-V on a cluster": null}}, {"celsius": 1000, "log10_per_second": {"r²SCAN+rVV10": 3.5, "HSE06-D3(BJ)": null, "rev-vdW-DF2": 3.4, "RPBE": 0.2, "ωB97M-V on a cluster": 3.9}}]}, {"of": "From the path's start over the saddle. The molecule can desorb instead, so this doesn't rank gases by how readily they react.", "rates": [{"celsius": 400, "log10_per_second": {"r²SCAN+rVV10": 11.7, "HSE06-D3(BJ)": 11.9, "rev-vdW-DF2": 11.6, "RPBE": null, "ωB97M-V on a cluster": 11.1}, "spread_in_decades": 0.8}, {"celsius": 600, "log10_per_second": {"r²SCAN+rVV10": 11.8, "HSE06-D3(BJ)": 11.9, "rev-vdW-DF2": 11.7, "RPBE": null, "ωB97M-V on a cluster": 11.4}, "spread_in_decades": 0.5}, {"celsius": 800, "log10_per_second": {"r²SCAN+rVV10": 11.9, "HSE06-D3(BJ)": 12.0, "rev-vdW-DF2": 11.8, "RPBE": null, "ωB97M-V on a cluster": 11.5}, "spread_in_decades": 0.5}, {"celsius": 1000, "log10_per_second": {"r²SCAN+rVV10": 11.9, "HSE06-D3(BJ)": 12.0, "rev-vdW-DF2": 11.8, "RPBE": null, "ωB97M-V on a cluster": 11.6}, "spread_in_decades": 0.4}]}, {"of": "Backwards from the path's end over the saddle.", "rates": [{"celsius": 400, "log10_per_second": {"r²SCAN+rVV10": 0.8, "HSE06-D3(BJ)": 0.9, "rev-vdW-DF2": 2.2, "RPBE": 4.5, "ωB97M-V on a cluster": 0.2}, "spread_in_decades": 2.0}, {"celsius": 600, "log10_per_second": {"r²SCAN+rVV10": 3.5, "HSE06-D3(BJ)": 3.6, "rev-vdW-DF2": 4.6, "RPBE": 6.4, "ωB97M-V on a cluster": 3.1}, "spread_in_decades": 1.5}, {"celsius": 800, "log10_per_second": {"r²SCAN+rVV10": 5.3, "HSE06-D3(BJ)": 5.4, "rev-vdW-DF2": 6.1, "RPBE": 7.6, "ωB97M-V on a cluster": 4.9}, "spread_in_decades": 1.2}, {"celsius": 1000, "log10_per_second": {"r²SCAN+rVV10": 6.5, "HSE06-D3(BJ)": 6.5, "rev-vdW-DF2": 7.2, "RPBE": 8.5, "ωB97M-V on a cluster": 6.1}, "spread_in_decades": 1.1}]}]}, "notes": ["In the potential, 9 of the 10 paths that were found reached the product with no saddle.", "HSE06-D3(BJ)'s values, and those on a cluster that build on them, are less sure, since the program warned of the surface before the step and the saddle (dispersion reference change)."], "states": {"about": "All of these are r²SCAN+rVV10's, unless a key names another method. An atom's number is its place in the cell, and a bonded neighbour is any atom within about 1.3 times the sum of the covalent radii, which at a saddle can be a mere contact. Energies count from the surface before the step, with any arriving gas far away. An imaginary wavenumber is from DFT's curvature along a direction that the optimiser's model gave, so its size is a lower limit. Stiff vibrations are the harmonic ones above 1300 cm⁻¹, of the atoms around the reacting bonds alone. Bader's charges are left out where their basins were doubtful, and on a slab with covalent bonds between like atoms, where their signs can mislead. Löwdin's are on another scale, and are too positive by the electrons that their orbitals miss, as their mean shows. A slab's gap and edges are those of the whole thin slab at its k-points, surface states and underside included, so they aren't the material's own. Those points omit Γ, so they can overstate even the slab's gap, and serve only to compare states. Where a molecule has no bound empty level, its LUMO is a state of its box. The dipole is the whole cell's, and is positive where its positive end is on top.", "in_order": [{"state": "the surface before the step", "is": "a minimum", "bonded_neighbours_Å": {"Si11": "Si12 2.30, Si27 2.38, Si23 2.38", "Si12": "Si11 2.30, Si28 2.33, Si24 2.33"}, "loewdin_charges_e": {"Si11": -0.08, "Si12": 0.24, "mean of all atoms": 0.04}, "gap_eV": {"r²SCAN+rVV10": 1.18, "HSE06-D3(BJ)": 1.57}, "band_edges_from_the_vacuum_eV": {"r²SCAN+rVV10": {"highest_filled": -6.08, "lowest_empty": -4.9}, "HSE06-D3(BJ)": {"highest_filled": -6.34, "lowest_empty": -4.77}}, "dipole_e_Å": -1.12}, {"state": "the arriving gas", "is": "a molecule of SiH₂I₂", "lengths_Å": {"Si159–I160": 2.44}, "stiff_vibrations_per_cm": [2246, 2263], "bonded_neighbours_Å": {"Si159": "H162 1.48, H163 1.48, I160 2.44, I161 2.44", "I160": "Si159 2.44"}, "loewdin_charges_e": {"Si159": 0.59, "I160": -0.1, "mean of all atoms": 0.06}, "homo_lumo_gap_eV": {"r²SCAN+rVV10": 4.9, "HSE06-D3(BJ)": 5.47}}, {"state": "the path's start", "is": "a minimum", "energy_eV": -0.94, "lengths_Å": {"Si159–Si11": 3.48, "I160–Si12": 2.71, "Si159–I160": 2.53}, "stiff_vibrations_per_cm": [2263, 2306], "bonded_neighbours_Å": {"Si11": "Si27 2.39, Si23 2.39, Si12 2.40", "Si12": "Si28 2.35, Si24 2.35, Si11 2.40, I160 2.71", "Si159": "H163 1.47, H162 1.47, I161 2.43, I160 2.53", "I160": "Si159 2.53, Si12 2.71"}, "loewdin_charges_e": {"Si11": -0.2, "Si12": 0.17, "Si159": 0.58, "I160": 0.21, "mean of all atoms": 0.04}, "gap_eV": {"r²SCAN+rVV10": 1.47, "HSE06-D3(BJ)": 1.88}, "dipole_e_Å": -0.61}, {"state": "the saddle", "is": "a saddle", "energy_eV": -0.88, "lengths_Å": {"Si159–Si11": 2.98, "I160–Si12": 2.62, "Si159–I160": 2.58}, "angles_deg": {"I160–Si159–Si11": 82, "Si159–I160–Si12": 95}, "imaginary_wavenumber_per_cm": 50, "stiff_vibrations_per_cm": [2256, 2314], "bonded_neighbours_Å": {"Si11": "Si27 2.38, Si23 2.38, Si12 2.39", "Si12": "Si28 2.35, Si24 2.35, Si11 2.39, I160 2.62", "Si159": "H163 1.47, H162 1.47, I161 2.51, I160 2.58", "I160": "Si159 2.58, Si12 2.62"}, "loewdin_charges_e": {"Si11": -0.17, "Si12": 0.16, "Si159": 0.55, "I160": 0.25, "mean of all atoms": 0.04}, "gap_eV": {"r²SCAN+rVV10": 1.55, "HSE06-D3(BJ)": 1.95}, "dipole_e_Å": -0.99}, {"state": "the path's end", "is": "a minimum", "energy_eV": -2.5, "lengths_Å": {"Si159–Si11": 2.36, "I160–Si12": 2.45, "Si159–I160": 4.7}, "stiff_vibrations_per_cm": [2217, 2237], "bonded_neighbours_Å": {"Si11": "Si159 2.36, Si27 2.36, Si23 2.36, Si12 2.41", "Si12": "Si24 2.36, Si28 2.36, Si11 2.41, I160 2.45", "Si159": "H163 1.48, H162 1.48, Si11 2.36, I161 2.44", "I160": "Si12 2.45"}, "loewdin_charges_e": {"Si11": -0.01, "Si12": 0.2, "Si159": 0.44, "I160": -0.04, "mean of all atoms": 0.04}, "gap_eV": {"r²SCAN+rVV10": 1.84, "HSE06-D3(BJ)": 2.3}, "dipole_e_Å": -1.09}]}, "structures": {"about": "Positions in Å of the reacting groups and the atoms that hold them, with the vacuum along +z. The slab is periodic in its plane, so two bonded atoms may be printed a cell apart. The minima and saddles are r²SCAN+rVV10's.", "the path's start": "Si11 8.22 7.69 15.28; Si12 10.57 7.69 14.80; Si23 7.80 5.86 13.80; Si24 11.42 5.75 13.76; Si27 7.81 9.52 13.80; Si28 11.42 9.62 13.76; Si159 9.52 7.68 18.52; I160 11.71 7.69 17.26; I161 10.19 7.68 20.85; H162 8.85 8.94 18.17; H163 8.85 6.42 18.16", "the saddle": "Si11 8.29 7.69 15.23; Si12 10.64 7.69 14.81; Si23 7.79 5.84 13.81; Si24 11.44 5.74 13.76; Si27 7.79 9.53 13.81; Si28 11.44 9.63 13.76; Si159 8.80 7.68 18.17; I160 11.25 7.69 17.36; I161 9.45 7.69 20.59; H162 8.15 8.99 18.01; H163 8.15 6.38 18.01", "the path's end": "Si11 8.39 7.69 15.03; Si12 10.80 7.69 15.00; Si23 7.80 5.78 13.77; Si24 11.43 5.77 13.77; Si27 7.80 9.59 13.76; Si28 11.43 9.61 13.77; Si159 7.06 7.70 16.97; I160 11.75 7.69 17.25; I161 8.12 7.73 19.16; H162 6.21 8.91 16.86; H163 6.22 6.48 16.88"}, "run_times": ["relaxations with the learned potential PET-MAD and D3(BJ) (158 atoms): 107 s on 8 vCPUs (AMD EPYC).", "search for the step's paths with the learned potential PET-MAD and D3(BJ) (163 atoms): 1,062 s on 16 vCPUs (AMD EPYC).", "r²SCAN+rVV10 relaxation in our DFT code, with the learned potential PET-MAD choosing the steps, 4 runs (158 to 163 atoms): 74 to 652 s each on 16 vCPUs (AMD EPYC, AMD EPYC 9755, Intel Xeon Platinum 8375C).", "r²SCAN+rVV10 single point in our DFT code, with a search for lower electronic states, 7 runs (158 to 163 atoms): 117 to 367 s each on 16 vCPUs (AMD EPYC, Intel Xeon).", "r²SCAN+rVV10 relaxation of a molecule in our DFT code, with the learned potential PET-MAD choosing the steps (5 atoms): 22 s on 8 vCPUs (AMD EPYC).", "r²SCAN+rVV10 single point of a molecule in our DFT code, with a search for lower electronic states (5 atoms): 25 s on 8 vCPUs (AMD EPYC).", "r²SCAN+rVV10 search for saddles and their ends in our DFT code, with the learned potential PET-MAD choosing the steps (163 atoms): 10,739 s on 16 vCPUs (Intel Xeon 6975P-C).", "rev-vdW-DF2 single point of a molecule in our DFT code, with a search for lower electronic states (5 atoms): 13 s on 8 vCPUs (AMD EPYC).", "RPBE single point of a molecule in our DFT code, with a search for lower electronic states (5 atoms): 8 s on 8 vCPUs (AMD EPYC).", "HSE06-D3(BJ) single point of a molecule in our DFT code, with a search for lower electronic states (5 atoms): 17 s on 8 vCPUs (AMD EPYC).", "rev-vdW-DF2 single point in our DFT code, with a search for lower electronic states (158 atoms): 73 s on 16 vCPUs (AMD EPYC).", "RPBE single point in our DFT code, with a search for lower electronic states (158 atoms): 59 s on 16 vCPUs (AMD EPYC).", "HSE06-D3(BJ) single point in our DFT code, with a search for lower electronic states (158 atoms): 27 s on one H200.", "rev-vdW-DF2 single points on 3 structures in our DFT code, with a search for lower electronic states (163 atoms): 299 s on 16 vCPUs (AMD EPYC).", "RPBE single points on 3 structures in our DFT code, with a search for lower electronic states (163 atoms): 198 s on 16 vCPUs (AMD EPYC).", "HSE06-D3(BJ) single points on 3 structures in our DFT code, with a search for lower electronic states (163 atoms): 4,393 s on 16 vCPUs (Intel Xeon).", "r²SCAN+rVV10 force constants by finite differences in our DFT code, 4 runs (158 to 163 atoms): 429 to 2,434 s each on 16 vCPUs (AMD EPYC, Intel Xeon).", "r²SCAN+rVV10 force constants by finite differences in our DFT code (5 atoms): 101 s on 8 vCPUs (AMD EPYC).", "single points of a molecule or a capped cluster in HSE06-D3(BJ), ωB97M-V, r²SCAN+rVV10, in a triple-zeta basis, in our DFT code, 5 runs (5 to 26 atoms): 6 to 48 s each on 8 vCPUs (AMD EPYC)."]}